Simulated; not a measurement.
{"series": "surface segregation, as the cover changes (dopant: Al; crystal: Ge; face: (001)-2×1; in a cell of four dimers)", "what_changes": "the cover", "about": "These values are gathered from the members' own records, and the series may have further members that aren't given here. A pair of members is compared in the methods that have both. The methods disagree on it if two put it in opposite orders, each by more than any stated margin, and it's otherwise too close to tell if one is within that margin. Signs are counted likewise. A percentage is null where the mean size is within the margin. Agreement between methods doesn't show that they're right.", "quantities": [{"quantity": "the segregation energy from a deep layer to the lowest site in the outermost layer of the atoms that it replaces, with any cover left in place, in eV", "methods_and_checks": ["Plane-wave PAW DFT on slabs in the DFT code, with no zero-point terms. The structures were relaxed with r²SCAN+rVV10, and any other method is a single point on those. This sort of step missed our check against measurements. Against 6 measured segregation enthalpies on Si(001) and Ge(001), r²SCAN+rVV10 was off by 0.29 eV on average (53% of their mean size), and too low in 4. On the same structures the error was 0.30 eV (53%) in HSE06-D3(BJ), 0.26 eV (47%) in rev-vdW-DF2, 0.28 eV (51%) in RPBE. Of 9 differences over 0.3 eV between those cases, r²SCAN+rVV10 had the right sign in 8, and was off by 0.39 eV (72%) on average. The references are all one laboratory's, from growth that may not have reached equilibrium, and no compound was checked. RPBE has no dispersion term, so can put a state that dispersion binds, as it does a large adsorbed molecule, far too high. The methods' agreement is therefore also counted without it. "], "members": [{"member": "Cl", "r²SCAN+rVV10": -0.85, "HSE06-D3(BJ)": -0.82, "rev-vdW-DF2": -0.8, "RPBE": -0.78}, {"member": "H", "r²SCAN+rVV10": 0.08, "HSE06-D3(BJ)": 0.09, "rev-vdW-DF2": 0.03, "RPBE": 0.03}, {"member": "none", "note": "Its own record lists a doubt.", "r²SCAN+rVV10": -0.28, "HSE06-D3(BJ)": -0.44, "rev-vdW-DF2": 0.13, "RPBE": 0.2}], "agreement": {"margin": 0.03, "all methods but RPBE": {"on_each_member's_sign": {"agree": 1, "disagree": 1, "too_close_to_tell": 1}, "on_each_pair's_order": {"agree": 2, "disagree": 1}}, "all methods": {"on_each_member's_sign": {"agree": 1, "disagree": 1, "too_close_to_tell": 1}, "on_each_pair's_order": {"agree": 2, "disagree": 1}}, "HSE06-D3(BJ) against r²SCAN+rVV10": {"on_each_member's_sign": {"agree": 3, "disagree": 0}, "on_each_pair's_order": {"agree": 3, "disagree": 0}, "mean_difference": -0.04, "mean_absolute_difference_as_percent_of_the_mean_size": 16.5, "mean_absolute_difference_in_changes_between_members_as_percent_of_their_mean_size": 20.4}, "rev-vdW-DF2 against r²SCAN+rVV10": {"on_each_member's_sign": {"agree": 1, "disagree": 1, "too_close_to_tell": 1}, "on_each_pair's_order": {"agree": 2, "disagree": 1}, "mean_difference": 0.137, "mean_absolute_difference_as_percent_of_the_mean_size": 42.1, "mean_absolute_difference_in_changes_between_members_as_percent_of_their_mean_size": 49.5}, "RPBE against r²SCAN+rVV10": {"on_each_member's_sign": {"agree": 1, "disagree": 1, "too_close_to_tell": 1}, "on_each_pair's_order": {"agree": 2, "disagree": 1}, "mean_difference": 0.167, "mean_absolute_difference_as_percent_of_the_mean_size": 49.6, "mean_absolute_difference_in_changes_between_members_as_percent_of_their_mean_size": 57.0}}}, {"quantity": "the segregation energy from a deep layer to the lowest site in the second outermost layer of the atoms that it replaces, with any cover left in place, in eV", "methods_and_checks": ["Plane-wave PAW DFT on slabs in the DFT code, with no zero-point terms. The structures were relaxed with r²SCAN+rVV10, and any other method is a single point on those. This sort of step missed our check against measurements. Against 6 measured segregation enthalpies on Si(001) and Ge(001), r²SCAN+rVV10 was off by 0.29 eV on average (53% of their mean size), and too low in 4. On the same structures the error was 0.30 eV (53%) in HSE06-D3(BJ), 0.26 eV (47%) in rev-vdW-DF2, 0.28 eV (51%) in RPBE. Of 9 differences over 0.3 eV between those cases, r²SCAN+rVV10 had the right sign in 8, and was off by 0.39 eV (72%) on average. The references are all one laboratory's, from growth that may not have reached equilibrium, and no compound was checked. RPBE has no dispersion term, so can put a state that dispersion binds, as it does a large adsorbed molecule, far too high. The methods' agreement is therefore also counted without it. "], "members": [{"member": "Cl", "r²SCAN+rVV10": 0.1, "HSE06-D3(BJ)": 0.1, "rev-vdW-DF2": 0.1, "RPBE": 0.11}, {"member": "H", "r²SCAN+rVV10": 0.09, "HSE06-D3(BJ)": 0.09, "rev-vdW-DF2": 0.09, "RPBE": 0.08}, {"member": "none", "note": "Its own record lists a doubt.", "r²SCAN+rVV10": -0.02, "HSE06-D3(BJ)": -0.03, "rev-vdW-DF2": 0.04, "RPBE": 0.01}], "agreement": {"margin": 0.03, "all methods but RPBE": {"on_each_member's_sign": {"agree": 2, "disagree": 0, "too_close_to_tell": 1}, "on_each_pair's_order": {"agree": 2, "disagree": 0, "too_close_to_tell": 1}}, "all methods": {"on_each_member's_sign": {"agree": 2, "disagree": 0, "too_close_to_tell": 1}, "on_each_pair's_order": {"agree": 2, "disagree": 0, "too_close_to_tell": 1}}, "HSE06-D3(BJ) against r²SCAN+rVV10": {"on_each_member's_sign": {"agree": 2, "disagree": 0, "too_close_to_tell": 1}, "on_each_pair's_order": {"agree": 2, "disagree": 0, "too_close_to_tell": 1}, "mean_difference": -0.00333, "mean_absolute_difference_as_percent_of_the_mean_size": 4.8, "mean_absolute_difference_in_changes_between_members_as_percent_of_their_mean_size": 8.3}, "rev-vdW-DF2 against r²SCAN+rVV10": {"on_each_member's_sign": {"agree": 2, "disagree": 0, "too_close_to_tell": 1}, "on_each_pair's_order": {"agree": 2, "disagree": 0, "too_close_to_tell": 1}, "mean_difference": 0.02, "mean_absolute_difference_as_percent_of_the_mean_size": 28.6, "mean_absolute_difference_in_changes_between_members_as_percent_of_their_mean_size": 50.0}, "RPBE against r²SCAN+rVV10": {"on_each_member's_sign": {"agree": 2, "disagree": 0, "too_close_to_tell": 1}, "on_each_pair's_order": {"agree": 2, "disagree": 0, "too_close_to_tell": 1}, "mean_difference": 0.01, "mean_absolute_difference_as_percent_of_the_mean_size": 23.8, "mean_absolute_difference_in_changes_between_members_as_percent_of_their_mean_size": 33.3}}}, {"quantity": "the segregation energy from a deep layer to a bare top site, whose covering atom goes to the gas as half a molecule, in eV", "methods_and_checks": ["Plane-wave PAW DFT on slabs in the DFT code, with no zero-point terms. The structures were relaxed with r²SCAN+rVV10, and any other method is a single point on those. This sort of step missed our check against measurements. Against 6 measured segregation enthalpies on Si(001) and Ge(001), r²SCAN+rVV10 was off by 0.29 eV on average (53% of their mean size), and too low in 4. On the same structures the error was 0.30 eV (53%) in HSE06-D3(BJ), 0.26 eV (47%) in rev-vdW-DF2, 0.28 eV (51%) in RPBE. Of 9 differences over 0.3 eV between those cases, r²SCAN+rVV10 had the right sign in 8, and was off by 0.39 eV (72%) on average. The references are all one laboratory's, from growth that may not have reached equilibrium, and no compound was checked. RPBE has no dispersion term, so can put a state that dispersion binds, as it does a large adsorbed molecule, far too high. The methods' agreement is therefore also counted without it. "], "members": [{"member": "Cl", "r²SCAN+rVV10": 1.84, "HSE06-D3(BJ)": 1.6, "rev-vdW-DF2": 1.87, "RPBE": 1.69}, {"member": "H", "r²SCAN+rVV10": 0.31, "HSE06-D3(BJ)": 0.09, "rev-vdW-DF2": 0.43, "RPBE": 0.42}], "agreement": {"margin": 0.03, "all methods but RPBE": {"on_each_member's_sign": {"agree": 2, "disagree": 0}, "on_each_pair's_order": {"agree": 1, "disagree": 0}}, "all methods": {"on_each_member's_sign": {"agree": 2, "disagree": 0}, "on_each_pair's_order": {"agree": 1, "disagree": 0}}, "HSE06-D3(BJ) against r²SCAN+rVV10": {"on_each_member's_sign": {"agree": 2, "disagree": 0}, "on_each_pair's_order": {"agree": 1, "disagree": 0}, "mean_difference": -0.23, "mean_absolute_difference_as_percent_of_the_mean_size": 21.4, "mean_absolute_difference_in_changes_between_members_as_percent_of_their_mean_size": 1.3}, "rev-vdW-DF2 against r²SCAN+rVV10": {"on_each_member's_sign": {"agree": 2, "disagree": 0}, "on_each_pair's_order": {"agree": 1, "disagree": 0}, "mean_difference": 0.075, "mean_absolute_difference_as_percent_of_the_mean_size": 7.0, "mean_absolute_difference_in_changes_between_members_as_percent_of_their_mean_size": 5.9}, "RPBE against r²SCAN+rVV10": {"on_each_member's_sign": {"agree": 2, "disagree": 0}, "on_each_pair's_order": {"agree": 1, "disagree": 0}, "mean_difference": -0.02, "mean_absolute_difference_as_percent_of_the_mean_size": 12.1, "mean_absolute_difference_in_changes_between_members_as_percent_of_their_mean_size": 17.0}}}]}